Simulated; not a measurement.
{"material": "amorphous Al₁O₁.₂₉N₀.₁₄ on SiGe", "family": "amorphous insulators on silicon, germanium and other cubic channels", "design": {"channel": "SiGe", "host": "Al", "guest": null, "share": 0.1, "nitrogen": 0.1}, "what": "one periodic stack of amorphous Al₁O₁.₂₉N₀.₁₄ and SiGe(001), with two interfaces", "formula": "Al60Ge44N10O91Si44", "method": "A stack is periodic, with two abrupt interfaces on SiGe(001), and has no native oxide, interlayer, hydrogen or fixed charge. The insulator has just enough extra anions to take the electrons of the faces' cut bonds. The channel is an unstrained, ordered cell of eight atoms, and not a random alloy. The insulator was melted and quenched between the faces by the learned potential PET-MAD, with every mass set to 25 u, under restraints that keep the channel whole, its back bonds free of anions, the anions apart and the film unpolarised. Then r²SCAN relaxed it for up to about eight steps at one k-point, with the channel's inner planes held, and lined up the two sides by the potentials at their atoms. The insulator's edges are medians over 6 cells of the glass alone, which PET-MAD quenched and r²SCAN relaxed. They are from PBE0 with 1/ε∞ of exact exchange, in one snapshot of PET-MAD's zero-point and 300 K vibrations. The channel's edges are HSE06's at r²SCAN's lattice, with the valence edge raised as spin–orbit coupling raises r²SCAN's. The code is our DFT code, but for the channel's lattice and spin–orbit shift and the glass's ε∞, which are VASP's.", "check_against_measurements": {"summary": "This method failed its check, against internal photoemission from one group on 12 channels and photoemission from seven groups on silicon. Between channels, a change in the insulator's conduction edge over the channel's valence edge was 0.68 eV off (root mean square), where 0.5 was allowed and predicting no change gives 0.70. A change of insulator was 0.69 eV off for electrons, against 0.64, and 0.87 for holes, against 0.92. Without silica, both were about twice as far off as predicting no change. Against internal photoemission, the conduction edges of insulators other than silica lay 0.5 eV too low on silicon, on average, and 0.5 eV too high on germanium. Barriers for holes were 0.7 eV too high on average, and Al₂O₃'s and HfO₂'s on silicon 0.9 to 2.3 eV too high. Nine of the alloy channels weren't compared, SiGe among them. The channel's gap, which the barrier for electrons subtracts, is unchecked, as are the density, the permittivity and the bonds.", "properties": {}}, "caveats": ["The potential feels no long-range field, and it sets where the ions near the interface end up, and so the interface's dipole. Melting eight pairs again in r²SCAN moved their mean barriers by up to 0.7 eV, and the standard errors leave that out.", "A stack has a gap if r²SCAN gives it over 0.3 eV at its one k-point. The others are averaged in, and the mean is unsound if they are the majority.", "By our own rule, a cell is partly crystallised if its cations' strongest Bragg peak is over half a perfect crystal's. Glassy ones have 0.15 to 0.4 of it, and some lie between.", "The hybrid's gaps of these glasses can miss those of real films by about 2 eV either way. Silica's is 9.9 eV against a measured 8.9 (Afanas'ev and Stesmans, 2000)."], "this_stack": {"electron_barrier_ev": 3.228, "hole_barrier_ev": 2.369, "r2scan_gap_at_one_k_point_ev": 0.254}, "mean_of_all_stacks": {"electron_barrier_ev": 2.255, "hole_barrier_ev": 3.343, "percent_with_a_gap": 80.0}, "partly_crystallised": false, "strongest_bragg_peak_of_the_cations": 0.194, "mean_atom_of_the_channel_faces": {"bonds_to_insulator_anions": 1.938, "bonds_to_insulator_cations": 0.188, "bonds_along_the_face": 0.0, "share_with_under_four_bonds": 0.062}, "largest_force_left_ev_angstrom": 0.114, "quench_ps": 14.1, "structure_from_learned_potential": {"lattice_angstrom": [[11.106, 0.0, 0.0], [0.0, 11.106, 0.0], [0.0, 0.0, 31.622]], "sites_fractional": [["Si", 0.9848, 0.9962, 0.437], ["Ge", 0.2848, 0.2995, 0.4361], ["Si", 0.0342, 0.5222, 0.4432], ["Ge", 0.2474, 0.7441, 0.4388], ["Si", 0.5373, 0.0224, 0.4387], ["Ge", 0.7463, 0.2491, 0.4504], ["Si", 0.5006, 0.4991, 0.4374], ["Ge", 0.7752, 0.7862, 0.4335], ["Si", 0.1288, 0.39, 0.3937], ["Ge", 0.3876, 0.1312, 0.3992], ["Si", 0.1233, 0.8811, 0.3963], ["Ge", 0.3878, 0.6314, 0.3935], ["Si", 0.6301, 0.3738, 0.3971], ["Ge", 0.88, 0.1441, 0.3966], ["Si", 0.628, 0.8863, 0.3902], ["Ge", 0.8927, 0.6276, 0.3974], ["Si", 0.0091, 0.2563, 0.352], ["Ge", 0.2525, 0.0062, 0.354], ["Si", 0.0081, 0.7543, 0.3512], ["Ge", 0.254, 0.5106, 0.35], ["Si", 0.508, 0.2531, 0.3518], ["Ge", 0.7573, 0.0134, 0.3504], ["Si", 0.5076, 0.7554, 0.3501], ["Ge", 0.7523, 0.5038, 0.354], ["Si", 0.1223, 0.125, 0.3073], ["Ge", 0.3778, 0.375, 0.3073], ["Si", 0.1223, 0.625, 0.3073], ["Ge", 0.3778, 0.875, 0.3073], ["Si", 0.6223, 0.125, 0.3073], ["Ge", 0.8778, 0.375, 0.3073], ["Si", 0.6223, 0.625, 0.3073], ["Ge", 0.8778, 0.875, 0.3073], ["Si", 0.0027, 0.0, 0.2634], ["Ge", 0.2472, 0.25, 0.2634], ["Si", 0.0027, 0.5, 0.2634], ["Ge", 0.2472, 0.75, 0.2634], ["Si", 0.5027, 0.0, 0.2634], ["Ge", 0.7472, 0.25, 0.2634], ["Si", 0.5027, 0.5, 0.2634], ["Ge", 0.7472, 0.75, 0.2634], ["Si", 0.1223, 0.375, 0.2195], ["Ge", 0.3778, 0.125, 0.2195], ["Si", 0.1223, 0.875, 0.2195], ["Ge", 0.3778, 0.625, 0.2195], ["Si", 0.6223, 0.375, 0.2195], ["Ge", 0.8778, 0.125, 0.2195], ["Si", 0.6223, 0.875, 0.2195], ["Ge", 0.8778, 0.625, 0.2195], ["Si", 0.0027, 0.25, 0.1756], ["Ge", 0.2472, 0.0, 0.1756], ["Si", 0.0027, 0.75, 0.1756], ["Ge", 0.2472, 0.5, 0.1756], ["Si", 0.5027, 0.25, 0.1756], ["Ge", 0.7472, 0.0, 0.1756], ["Si", 0.5027, 0.75, 0.1756], ["Ge", 0.7472, 0.5, 0.1756], ["Si", 0.1223, 0.125, 0.1317], ["Ge", 0.3778, 0.375, 0.1317], ["Si", 0.1223, 0.625, 0.1317], ["Ge", 0.3778, 0.875, 0.1317], ["Si", 0.6223, 0.125, 0.1317], ["Ge", 0.8778, 0.375, 0.1317], ["Si", 0.6223, 0.625, 0.1317], ["Ge", 0.8778, 0.875, 0.1317], ["Si", 0.0029, 0.0031, 0.088], ["Ge", 0.2479, 0.2458, 0.0865], ["Si", 0.0096, 0.4956, 0.087], ["Ge", 0.2501, 0.7438, 0.0867], ["Si", 0.5021, 0.003, 0.0875], ["Ge", 0.7466, 0.2466, 0.0876], ["Si", 0.5045, 0.5026, 0.086], ["Ge", 0.7511, 0.7413, 0.0851], ["Si", 0.1177, 0.3608, 0.041], ["Ge", 0.3873, 0.1335, 0.0415], ["Si", 0.1221, 0.8739, 0.0467], ["Ge", 0.3825, 0.6251, 0.0385], ["Si", 0.6271, 0.3752, 0.0438], ["Ge", 0.8816, 0.1292, 0.0427], ["Si", 0.6118, 0.8691, 0.0445], ["Ge", 0.8979, 0.6215, 0.0408], ["Si", 0.9811, 0.2576, 0.9923], ["Ge", 0.265, 0.9831, 0.0046], ["Si", 0.9958, 0.775, 0.9981], ["Ge", 0.2626, 0.4728, 0.9987], ["Si", 0.5018, 0.2694, 0.9962], ["Ge", 0.7678, 0.9706, 0.0065], ["Si", 0.4805, 0.7753, 0.9939], ["Ge", 0.7821, 0.4718, 0.0013], ["O", 0.7334, 0.7234, 0.6607], ["O", 0.4319, 0.561, 0.6813], ["O", 0.3898, 0.9943, 0.7359], ["Al", 0.6208, 0.0631, 0.5992], ["O", 0.1474, 0.6105, 0.4608], ["Al", 0.4354, 0.5568, 0.5828], ["O", 0.6558, 0.0454, 0.7311], ["O", 0.205, 0.262, 0.4834], ["O", 0.5478, 0.7313, 0.9518], ["Al", 0.266, 0.4671, 0.6795], ["Al", 0.0293, 0.5709, 0.6695], ["O", 0.4294, 0.233, 0.769], ["O", 0.8829, 0.3589, 0.9785], ["Al", 0.5601, 0.2597, 0.8036], ["O", 0.2924, 0.5676, 0.5551], ["Al", 0.5051, 0.7201, 0.7842], ["O", 0.0712, 0.7443, 0.956], ["N", 0.2136, 0.1331, 0.5518], ["O", 0.0411, 0.0533, 0.479], ["O", 0.5759, 0.5846, 0.4681], ["O", 0.9379, 0.6456, 0.6225], ["O", 0.7246, 0.9889, 0.9448], ["O", 0.5659, 0.549, 0.5518], ["Al", 0.5551, 0.4702, 0.6618], ["O", 0.4989, 0.1859, 0.6897], ["O", 0.4757, 0.4239, 0.6151], ["O", 0.6803, 0.2396, 0.7684], ["O", 0.0172, 0.7489, 0.8664], ["Al", 0.7041, 0.47, 0.5705], ["Al", 0.9864, 0.1285, 0.8252], ["Al", 0.3232, 0.6548, 0.8694], ["O", 0.2204, 0.0705, 0.6335], ["O", 0.8809, 0.8997, 0.4487], ["Al", 0.2016, 0.6512, 0.5178], ["N", 0.5209, 0.4266, 0.8028], ["Al", 0.3772, 0.1516, 0.7232], ["Al", 0.0802, 0.9894, 0.6373], ["O", 0.6587, 0.5891, 0.8748], ["O", 0.0856, 0.1757, 0.8703], ["O", 0.2957, 0.8061, 0.6831], ["O", 0.1237, 0.9169, 0.7337], ["O", 0.0451, 0.4951, 0.7881], ["Al", 0.1763, 0.7405, 0.6577], ["O", 0.807, 0.2334, 0.6977], ["O", 0.6884, 0.5017, 0.6265], ["Al", 0.8897, 0.0087, 0.5603], ["Al", 0.0884, 0.0713, 0.9165], ["O", 0.5893, 0.9186, 0.6176], ["O", 0.2155, 0.011, 0.9514], ["N", 0.64, 0.6323, 0.7677], ["O", 0.2701, 0.8713, 0.7992], ["Al", 0.0786, 0.0824, 0.7369], ["Al", 0.5277, 0.5371, 0.8473], ["O", 0.5594, 0.1996, 0.8537], ["Al", 0.9455, 0.8402, 0.8275], ["Al", 0.4321, 0.7206, 0.6908], ["O", 0.0375, 0.1785, 0.9555], ["Al", 0.3648, 0.9117, 0.5063], ["Al", 0.2181, 0.2401, 0.8465], ["Al", 0.3684, 0.379, 0.7793], ["O", 0.4065, 0.3621, 0.9718], ["O", 0.2247, 0.3399, 0.8037], ["N", 0.0629, 0.6279, 0.5505], ["Al", 0.8027, 0.5952, 0.647], ["O", 0.8882, 0.494, 0.6785], ["O", 0.2679, 0.3327, 0.6505], ["O", 0.9113, 0.2682, 0.8152], ["O", 0.7386, 0.1624, 0.6157], ["Al", 0.3458, 0.4093, 0.9194], ["O", 0.7125, 0.7818, 0.4854], ["Al", 0.4896, 0.8243, 0.5878], ["Al", 0.8028, 0.6558, 0.8624], ["O", 0.5492, 0.8375, 0.6939], ["Al", 0.8476, 0.8825, 0.9315], ["Al", 0.1062, 0.816, 0.906], ["O", 0.3909, 0.4115, 0.454], ["O", 0.4776, 0.141, 0.5921], ["O", 0.4503, 0.6751, 0.834], ["Al", 0.6791, 0.8642, 0.6615], ["Al", 0.22, 0.9944, 0.8247], ["O", 0.8764, 0.4131, 0.5703], ["Al", 0.2845, 0.8669, 0.7439], ["O", 0.2263, 0.4821, 0.9453], ["O", 0.6149, 0.4003, 0.7081], ["O", 0.926, 0.8587, 0.553], ["Al", 0.1618, 0.5283, 0.5862], ["O", 0.5939, 0.8579, 0.7805], ["Al", 0.807, 0.9985, 0.7274], ["Al", 0.875, 0.1238, 0.6518], ["O", 0.2016, 0.5938, 0.8456], ["N", 0.8689, 0.8539, 0.988], ["O", 0.7767, 0.5826, 0.5344], ["Al", 0.4257, 0.1478, 0.8738], ["Al", 0.8475, 0.2497, 0.7604], ["O", 0.5176, 0.9475, 0.4843], ["Al", 0.9969, 0.7528, 0.5849], ["Al", 0.3241, 0.9237, 0.9181], ["Al", 0.7301, 0.7667, 0.7741], ["O", 0.316, 0.1156, 0.836], ["O", 0.0222, 0.7459, 0.7893], ["O", 0.3753, 0.8736, 0.979], ["O", 0.804, 0.4234, 0.7688], ["Al", 0.6638, 0.6497, 0.9287], ["O", 0.8016, 0.7693, 0.8241], ["O", 0.0052, 0.2896, 0.7396], ["O", 0.1845, 0.9576, 0.8799], ["O", 0.9271, 0.9892, 0.8363], ["O", 0.2864, 0.438, 0.7366], ["O", 0.7868, 0.746, 0.9103], ["O", 0.9651, 0.4725, 0.4836], ["Al", 0.6381, 0.2247, 0.7126], ["O", 0.3816, 0.9282, 0.564], ["O", 0.1174, 0.0912, 0.7938], ["N", 0.0032, 0.2599, 0.6415], ["O", 0.9139, 0.1823, 0.5517], ["O", 0.7081, 0.5289, 0.9576], ["O", 0.6467, 0.3176, 0.5588], ["O", 0.2923, 0.0148, 0.4744], ["N", 0.2915, 0.7691, 0.4931], ["Al", 0.3213, 0.0701, 0.5875], ["O", 0.3937, 0.7394, 0.7462], ["Al", 0.9516, 0.3475, 0.6887], ["Al", 0.1705, 0.2142, 0.6596], ["O", 0.1217, 0.3787, 0.5666], ["Al", 0.6507, 0.4714, 0.7597], ["N", 0.716, 0.0347, 0.5469], ["O", 0.7894, 0.98, 0.6712], ["O", 0.3824, 0.3404, 0.5448], ["Al", 0.0107, 0.8036, 0.7383], ["O", 0.9077, 0.5474, 0.8467], ["O", 0.4399, 0.6958, 0.6119], ["Al", 0.912, 0.4305, 0.8088], ["O", 0.0975, 0.4503, 0.6996], ["O", 0.8477, 0.8469, 0.7434], ["O", 0.5812, 0.1908, 0.9638], ["O", 0.9879, 0.9432, 0.9175], ["O", 0.949, 0.03, 0.6106], ["O", 0.2145, 0.1667, 0.7137], ["N", 0.1823, 0.5809, 0.6405], ["Al", 0.492, 0.3004, 0.5793], ["Al", 0.5396, 0.9421, 0.737], ["O", 0.9058, 0.0903, 0.7567], ["O", 0.2776, 0.7718, 0.9048], ["O", 0.6415, 0.1173, 0.4486], ["Al", 0.13, 0.3987, 0.7549], ["Al", 0.0603, 0.6213, 0.8264], ["Al", 0.9864, 0.2985, 0.5849], ["Al", 0.6532, 0.9073, 0.516], ["Al", 0.1813, 0.1005, 0.4977], ["Al", 0.2387, 0.2907, 0.5409], ["O", 0.5789, 0.789, 0.5436], ["O", 0.3247, 0.2792, 0.8888], ["O", 0.4167, 0.5218, 0.8894], ["O", 0.0546, 0.7107, 0.6963], ["Al", 0.5876, 0.0615, 0.9334], ["O", 0.0147, 0.0576, 0.6838], ["Al", 0.6378, 0.6517, 0.5154], ["N", 0.4527, 0.0198, 0.9083], ["Al", 0.9286, 0.5305, 0.5344], ["Al", 0.7574, 0.2021, 0.5584], ["O", 0.1034, 0.8363, 0.6205]]}, "structure_after_r2scan": {"lattice_angstrom": [[11.106, 0.0, 0.0], [0.0, 11.106, 0.0], [0.0, 0.0, 31.622]], "sites_fractional": [["Si", 0.9765, 0.9922, 0.4384], ["Ge", 0.2774, 0.295, 0.4377], ["Si", 0.0256, 0.5198, 0.4448], ["Ge", 0.2398, 0.7398, 0.4416], ["Si", 0.5303, 0.0196, 0.4404], ["Ge", 0.7389, 0.2439, 0.4549], ["Si", 0.4959, 0.4927, 0.4397], ["Ge", 0.7658, 0.7839, 0.436], ["Si", 0.1229, 0.387, 0.3953], ["Ge", 0.3817, 0.1288, 0.4006], ["Si", 0.1196, 0.8785, 0.3965], ["Ge", 0.3823, 0.6289, 0.3943], ["Si", 0.6299, 0.3699, 0.3966], ["Ge", 0.8708, 0.1439, 0.3962], ["Si", 0.6215, 0.8835, 0.3918], ["Ge", 0.8854, 0.6273, 0.3995], ["Si", 0.0055, 0.2536, 0.3523], ["Ge", 0.2504, 0.0037, 0.3543], ["Si", 0.0038, 0.7512, 0.3524], ["Ge", 0.2497, 0.5061, 0.3511], ["Si", 0.5048, 0.2504, 0.353], ["Ge", 0.7529, 0.0085, 0.3513], ["Si", 0.5043, 0.7526, 0.3507], ["Ge", 0.75, 0.502, 0.3541], ["Si", 0.1223, 0.125, 0.3073], ["Ge", 0.3778, 0.375, 0.3073], ["Si", 0.1223, 0.625, 0.3073], ["Ge", 0.3778, 0.875, 0.3073], ["Si", 0.6223, 0.125, 0.3073], ["Ge", 0.8778, 0.375, 0.3073], ["Si", 0.6223, 0.625, 0.3073], ["Ge", 0.8778, 0.875, 0.3073], ["Si", 0.0027, 0.0, 0.2634], ["Ge", 0.2472, 0.25, 0.2634], ["Si", 0.0027, 0.5, 0.2634], ["Ge", 0.2472, 0.75, 0.2634], ["Si", 0.5027, 0.0, 0.2634], ["Ge", 0.7472, 0.25, 0.2634], ["Si", 0.5027, 0.5, 0.2634], ["Ge", 0.7472, 0.75, 0.2634], ["Si", 0.1223, 0.375, 0.2195], ["Ge", 0.3778, 0.125, 0.2195], ["Si", 0.1223, 0.875, 0.2195], ["Ge", 0.3778, 0.625, 0.2195], ["Si", 0.6223, 0.375, 0.2195], ["Ge", 0.8778, 0.125, 0.2195], ["Si", 0.6223, 0.875, 0.2195], ["Ge", 0.8778, 0.625, 0.2195], ["Si", 0.0027, 0.25, 0.1756], ["Ge", 0.2472, 0.0, 0.1756], ["Si", 0.0027, 0.75, 0.1756], ["Ge", 0.2472, 0.5, 0.1756], ["Si", 0.5027, 0.25, 0.1756], ["Ge", 0.7472, 0.0, 0.1756], ["Si", 0.5027, 0.75, 0.1756], ["Ge", 0.7472, 0.5, 0.1756], ["Si", 0.1223, 0.125, 0.1317], ["Ge", 0.3778, 0.375, 0.1317], ["Si", 0.1223, 0.625, 0.1317], ["Ge", 0.3778, 0.875, 0.1317], ["Si", 0.6223, 0.125, 0.1317], ["Ge", 0.8778, 0.375, 0.1317], ["Si", 0.6223, 0.625, 0.1317], ["Ge", 0.8778, 0.875, 0.1317], ["Si", 0.0017, 0.0022, 0.0884], ["Ge", 0.2488, 0.2445, 0.0871], ["Si", 0.0086, 0.4947, 0.0872], ["Ge", 0.2497, 0.7431, 0.0872], ["Si", 0.5013, 0.002, 0.0879], ["Ge", 0.7473, 0.2451, 0.0881], ["Si", 0.5045, 0.5001, 0.0865], ["Ge", 0.7505, 0.7415, 0.0858], ["Si", 0.1161, 0.3566, 0.0418], ["Ge", 0.3836, 0.1283, 0.0414], ["Si", 0.1175, 0.8697, 0.0472], ["Ge", 0.3794, 0.6202, 0.0394], ["Si", 0.6243, 0.3698, 0.0443], ["Ge", 0.8775, 0.1242, 0.0427], ["Si", 0.609, 0.8666, 0.0451], ["Ge", 0.8922, 0.6185, 0.0413], ["Si", 0.9787, 0.2533, 0.9939], ["Ge", 0.2594, 0.9777, 0.0053], ["Si", 0.9897, 0.7708, 0.9993], ["Ge", 0.2624, 0.4647, 0.9999], ["Si", 0.4984, 0.2633, 0.9967], ["Ge", 0.7628, 0.9663, 0.0065], ["Si", 0.4747, 0.7707, 0.9965], ["Ge", 0.7767, 0.4672, 0.0023], ["O", 0.7225, 0.7178, 0.661], ["O", 0.4171, 0.55, 0.682], ["O", 0.3753, 0.9833, 0.7366], ["Al", 0.6082, 0.0617, 0.6007], ["O", 0.1397, 0.6071, 0.4626], ["Al", 0.4247, 0.5563, 0.5873], ["O", 0.6413, 0.0342, 0.7323], ["O", 0.1951, 0.2581, 0.4845], ["O", 0.5406, 0.7241, 0.9546], ["Al", 0.2521, 0.458, 0.6813], ["Al", 0.0155, 0.5603, 0.6713], ["O", 0.417, 0.22, 0.7704], ["O", 0.8805, 0.3558, 0.9811], ["Al", 0.548, 0.2467, 0.8052], ["O", 0.2826, 0.5682, 0.5591], ["Al", 0.488, 0.7078, 0.7832], ["O", 0.0641, 0.737, 0.9575], ["N", 0.2007, 0.1288, 0.5535], ["O", 0.0309, 0.0513, 0.48], ["O", 0.5677, 0.5768, 0.4715], ["O", 0.9245, 0.6338, 0.6235], ["O", 0.7177, 0.9831, 0.9459], ["O", 0.554, 0.5492, 0.5556], ["Al", 0.5407, 0.4578, 0.664], ["O", 0.4863, 0.1741, 0.6909], ["O", 0.4616, 0.4176, 0.6164], ["O", 0.6681, 0.2258, 0.7703], ["O", 0.0025, 0.7405, 0.8683], ["Al", 0.6917, 0.4655, 0.5726], ["Al", 0.9736, 0.1173, 0.8265], ["Al", 0.3108, 0.6441, 0.8702], ["O", 0.2073, 0.0628, 0.635], ["O", 0.8706, 0.8991, 0.4499], ["Al", 0.1913, 0.647, 0.5204], ["N", 0.5083, 0.4129, 0.8044], ["Al", 0.364, 0.1403, 0.7242], ["Al", 0.067, 0.9816, 0.6384], ["O", 0.6446, 0.5822, 0.8764], ["O", 0.0747, 0.1645, 0.8718], ["O", 0.2784, 0.7999, 0.6833], ["O", 0.1081, 0.9056, 0.7356], ["O", 0.033, 0.4841, 0.7905], ["Al", 0.1577, 0.7331, 0.6594], ["O", 0.7943, 0.2225, 0.6999], ["O", 0.6748, 0.4927, 0.6291], ["Al", 0.8744, 0.0033, 0.5624], ["Al", 0.0795, 0.0623, 0.9177], ["O", 0.5784, 0.9172, 0.6192], ["O", 0.2081, 0.0021, 0.9524], ["N", 0.6261, 0.6195, 0.7717], ["O", 0.2583, 0.8591, 0.7995], ["Al", 0.0658, 0.0705, 0.7384], ["Al", 0.517, 0.5297, 0.8465], ["O", 0.5489, 0.1866, 0.8555], ["Al", 0.9309, 0.8307, 0.8291], ["Al", 0.4165, 0.7131, 0.6872], ["O", 0.034, 0.1727, 0.9573], ["Al", 0.3546, 0.9087, 0.5084], ["Al", 0.2065, 0.2286, 0.8478], ["Al", 0.3564, 0.3665, 0.7804], ["O", 0.4014, 0.3568, 0.9733], ["O", 0.2127, 0.3279, 0.8051], ["N", 0.0514, 0.6227, 0.5521], ["Al", 0.7894, 0.5869, 0.649], ["O", 0.8734, 0.4862, 0.6812], ["O", 0.2538, 0.3231, 0.6527], ["O", 0.8987, 0.2572, 0.8173], ["O", 0.7262, 0.1595, 0.6178], ["Al", 0.3366, 0.4007, 0.9195], ["O", 0.702, 0.7784, 0.4878], ["Al", 0.478, 0.8229, 0.5904], ["Al", 0.7887, 0.6469, 0.8637], ["O", 0.5354, 0.8288, 0.6935], ["Al", 0.8386, 0.8735, 0.9322], ["Al", 0.0967, 0.8063, 0.9068], ["O", 0.3866, 0.4045, 0.4548], ["O", 0.4643, 0.1384, 0.5933], ["O", 0.4333, 0.6638, 0.8333], ["Al", 0.6673, 0.8583, 0.6625], ["Al", 0.2086, 0.9821, 0.8253], ["O", 0.8634, 0.4051, 0.5717], ["Al", 0.2705, 0.8556, 0.7438], ["O", 0.2206, 0.4742, 0.9472], ["O", 0.6001, 0.3882, 0.7102], ["O", 0.9072, 0.8518, 0.5553], ["Al", 0.1492, 0.5235, 0.5884], ["O", 0.5765, 0.846, 0.7808], ["Al", 0.7929, 0.9885, 0.7292], ["Al", 0.8635, 0.1168, 0.6539], ["O", 0.1843, 0.5841, 0.8495], ["N", 0.8613, 0.8472, 0.9894], ["O", 0.7654, 0.5779, 0.5369], ["Al", 0.4141, 0.1363, 0.8751], ["Al", 0.8344, 0.2385, 0.7621], ["O", 0.5074, 0.9453, 0.4859], ["Al", 0.9801, 0.7451, 0.5864], ["Al", 0.3143, 0.9143, 0.9181], ["Al", 0.7135, 0.7564, 0.7764], ["O", 0.3036, 0.1033, 0.8378], ["O", 0.0065, 0.7348, 0.791], ["O", 0.3673, 0.8657, 0.982], ["O", 0.7902, 0.4111, 0.7708], ["Al", 0.6524, 0.6415, 0.9297], ["O", 0.7862, 0.762, 0.8262], ["O", 0.9916, 0.2803, 0.7414], ["O", 0.1745, 0.9461, 0.8809], ["O", 0.9137, 0.9792, 0.8389], ["O", 0.2737, 0.4275, 0.7383], ["O", 0.7758, 0.7367, 0.9122], ["O", 0.9557, 0.4693, 0.485], ["Al", 0.625, 0.2108, 0.7145], ["O", 0.3692, 0.9243, 0.5662], ["O", 0.1046, 0.079, 0.7955], ["N", 0.9896, 0.2533, 0.6434], ["O", 0.9021, 0.1759, 0.5538], ["O", 0.7002, 0.5213, 0.9587], ["O", 0.6338, 0.3142, 0.5602], ["O", 0.2811, 0.0097, 0.4761], ["N", 0.2836, 0.7639, 0.4957], ["Al", 0.3081, 0.0667, 0.5893], ["O", 0.3801, 0.7281, 0.7443], ["Al", 0.9374, 0.3392, 0.6909], ["Al", 0.1557, 0.2053, 0.662], ["O", 0.1098, 0.3742, 0.5684], ["Al", 0.637, 0.4595, 0.7616], ["N", 0.7034, 0.0325, 0.5491], ["O", 0.7781, 0.9727, 0.673], ["O", 0.3692, 0.3358, 0.5448], ["Al", 0.9946, 0.793, 0.7401], ["O", 0.8932, 0.538, 0.8481], ["O", 0.432, 0.6961, 0.6177], ["Al", 0.899, 0.4195, 0.8104], ["O", 0.0836, 0.4418, 0.7019], ["O", 0.8316, 0.8361, 0.7453], ["O", 0.5753, 0.1851, 0.9635], ["O", 0.9797, 0.9351, 0.92], ["O", 0.9356, 0.0234, 0.6123], ["O", 0.2013, 0.1564, 0.7158], ["N", 0.1686, 0.5733, 0.6428], ["Al", 0.4782, 0.297, 0.5795], ["Al", 0.5246, 0.9307, 0.7371], ["O", 0.8933, 0.0788, 0.7585], ["O", 0.269, 0.7617, 0.9064], ["O", 0.6334, 0.1155, 0.4512], ["Al", 0.1174, 0.3887, 0.7567], ["Al", 0.0453, 0.611, 0.8284], ["Al", 0.9753, 0.2918, 0.5869], ["Al", 0.6421, 0.904, 0.5185], ["Al", 0.1713, 0.097, 0.4991], ["Al", 0.2256, 0.286, 0.5422], ["O", 0.5655, 0.7859, 0.5458], ["O", 0.314, 0.2685, 0.8903], ["O", 0.4065, 0.5134, 0.8899], ["O", 0.0379, 0.7009, 0.698], ["Al", 0.5814, 0.0559, 0.9325], ["O", 0.0045, 0.0504, 0.6849], ["Al", 0.6272, 0.6486, 0.5185], ["N", 0.4442, 0.0096, 0.91], ["Al", 0.917, 0.5236, 0.5362], ["Al", 0.747, 0.2008, 0.5611], ["O", 0.0859, 0.8282, 0.6219]]}, "definitions": "The barrier for holes is the channel's valence edge less the insulator's, and that for electrons is the insulator's conduction edge less the channel's. By our own rule, the glass's valence edge passes over one filled level for every 20 anions, which in oxides usually puts it 0.2 to 0.7 eV under the highest, and with nitrogen can put it further. Its conduction edge passes over up to as many empty levels that are spread over fewer than ten atoms.", "run_times": ["r²SCAN and HSE06 on the channel's crystal in our DFT code (8 atoms): 40 s on 16 vCPUs (AMD EPYC).", "melt, quench and vibrations of the glass with PET-MAD, 6 runs (124 atoms): 1,336 to 3,092 s each on 4 vCPUs (AMD EPYC, Intel Xeon).", "r²SCAN relaxation of the glass in our DFT code, 6 runs (124 atoms): 96 to 401 s each on 16 vCPUs (AMD EPYC, Intel Xeon).", "levels of the glass in our DFT code, once with HSE06 and twice with dielectric-dependent PBE0, 6 runs (124 atoms): 102 to 258 s each on 16 vCPUs (AMD EPYC, Intel Xeon).", "melt and quench of the insulator on the channel with PET-MAD, 10 runs (249 atoms): 451 to 1,046 s each on 16 vCPUs (AMD EPYC, Intel Xeon).", "r²SCAN relaxation of the stack in our DFT code, 10 runs (249 atoms): 116 to 423 s each on 16 vCPUs (AMD EPYC, Intel Xeon)."]}